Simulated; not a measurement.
{"series": "Reduction of Mo(VI) with 1 × L, at a net charge of −1, to Mo(V), with no proton", "what_changes": "the ligand L", "about": "These values are gathered from the members' own records, and the series may have further members that aren't given here. A pair of members is compared in the methods that have both. The methods disagree on it if two put it in opposite orders, each by more than any stated margin, and it's otherwise too close to tell if one is within that margin. Signs are counted likewise. A percentage is null where the mean size is within the margin. Agreement between methods doesn't show that they're right.", "quantities": [{"quantity": "standard potential against the hydrogen electrode, in V, with 12 outer waters", "methods_and_checks": ["Single points in def2-TZVPD and SMD water, with any CCSD(T) in a local approximation (DLPNO) and near its basis limit, on B3LYP-D4's structures and vibrations of the lowest forms that a learned potential proposed, at 25 °C. Any CCSD(T) has ωB97M-V's outer waters. All methods share their arrangements, which scatter by about 6 kJ/mol a solute, so small differences between members may be chance. Against 76 potentials that were measured, or follow from measured constants, ωB97M-V's values with 12 outer waters were 0.20 V off on average (34% of their mean size), with a mean error of +0.12. The other methods' average misses were: PBE0-D3(BJ) 0.19, r²SCAN-D4 0.31, CCSD(T) 0.08 (on 12). Between like-charged cases that differ only in the ion or the ligand, the 104 changes were off by 35% of their measured mean size, and 96% of the 83 of 0.2 V or more had the right sign. Within one oxidation state, the 46 changes were off by 14% of their measured mean size, and 100% of the 35 of 0.2 V or more had the right sign. The check of ωB97M-V, whose marks were 0.3 V, 50% and 85%, was passed."], "members": [{"member": "chloride", "note": "[MoO₃Cl]⁻ + H₂O + e⁻ ⇌ [MoO₂Cl(OH)₂]²⁻.", "ωB97M-V": -0.3, "PBE0-D3(BJ)": -0.41, "r²SCAN-D4": -0.59}, {"member": "fluoride", "note": "[MoO₃F(H₂O)₂]⁻ + e⁻ ⇌ [MoOF(OH)₄]²⁻.", "ωB97M-V": -0.32, "PBE0-D3(BJ)": -0.42, "r²SCAN-D4": -0.74}], "agreement": {"margin": 0.05, "all methods": {"on_each_member's_sign": {"agree": 2, "disagree": 0}, "on_each_pair's_order": {"agree": 0, "disagree": 0, "too_close_to_tell": 1}}, "PBE0-D3(BJ) against ωB97M-V": {"on_each_member's_sign": {"agree": 2, "disagree": 0}, "on_each_pair's_order": {"agree": 0, "disagree": 0, "too_close_to_tell": 1}, "mean_difference": -0.105, "mean_absolute_difference_as_percent_of_the_mean_size": 33.9, "mean_absolute_difference_in_changes_between_members_as_percent_of_their_mean_size": null}, "r²SCAN-D4 against ωB97M-V": {"on_each_member's_sign": {"agree": 2, "disagree": 0}, "on_each_pair's_order": {"agree": 0, "disagree": 0, "too_close_to_tell": 1}, "mean_difference": -0.355, "mean_absolute_difference_as_percent_of_the_mean_size": 114.5, "mean_absolute_difference_in_changes_between_members_as_percent_of_their_mean_size": null}}}, {"quantity": "standard potential against the hydrogen electrode, in V, with no outer waters", "methods_and_checks": ["Single points in def2-TZVPD and SMD water, with any CCSD(T) in a local approximation (DLPNO) and near its basis limit, on B3LYP-D4's structures and vibrations of the lowest forms that a learned potential proposed, at 25 °C. Each species' form was chosen by ωB97M-V, allowing for outer waters, and so needn't be its lowest without them, or in another method. Against 76 potentials that were measured, or follow from measured constants, ωB97M-V's values with no outer waters were 0.47 V off on average (83% of their mean size), with a mean error of +0.43. The other methods' average misses were: PBE0-D3(BJ) 0.36, r²SCAN-D4 0.27, LC-ωPBE-D3(BJ) 0.44, CCSD(T) 0.29 (on 12). Between like-charged cases that differ only in the ion or the ligand, the 104 changes were off by 29% of their measured mean size, and 99% of the 83 of 0.2 V or more had the right sign. Within one oxidation state, the 46 changes were off by 18% of their measured mean size, and 100% of the 35 of 0.2 V or more had the right sign. The check of ωB97M-V, whose marks were 0.3 V, 50% and 85%, was missed."], "members": [{"member": "chloride", "note": "[MoO₃Cl]⁻ + H₂O + e⁻ ⇌ [MoO₂Cl(OH)₂]²⁻.", "ωB97M-V": -0.7, "PBE0-D3(BJ)": -1.05, "r²SCAN-D4": -1.24, "LC-ωPBE-D3(BJ)": -0.84}, {"member": "fluoride", "note": "[MoO₃F(H₂O)]⁻ + H₂O + e⁻ ⇌ [MoOF(OH)₄]²⁻.", "ωB97M-V": -0.75, "PBE0-D3(BJ)": -1.15, "r²SCAN-D4": -1.35, "LC-ωPBE-D3(BJ)": -0.86}], "agreement": {"margin": 0.05, "all methods": {"on_each_member's_sign": {"agree": 2, "disagree": 0}, "on_each_pair's_order": {"agree": 0, "disagree": 0, "too_close_to_tell": 1}}, "PBE0-D3(BJ) against ωB97M-V": {"on_each_member's_sign": {"agree": 2, "disagree": 0}, "on_each_pair's_order": {"agree": 0, "disagree": 0, "too_close_to_tell": 1}, "mean_difference": -0.375, "mean_absolute_difference_as_percent_of_the_mean_size": 51.7, "mean_absolute_difference_in_changes_between_members_as_percent_of_their_mean_size": 100.0}, "r²SCAN-D4 against ωB97M-V": {"on_each_member's_sign": {"agree": 2, "disagree": 0}, "on_each_pair's_order": {"agree": 0, "disagree": 0, "too_close_to_tell": 1}, "mean_difference": -0.57, "mean_absolute_difference_as_percent_of_the_mean_size": 78.6, "mean_absolute_difference_in_changes_between_members_as_percent_of_their_mean_size": 120.0}, "LC-ωPBE-D3(BJ) against ωB97M-V": {"on_each_member's_sign": {"agree": 2, "disagree": 0}, "on_each_pair's_order": {"agree": 0, "disagree": 0, "too_close_to_tell": 1}, "mean_difference": -0.125, "mean_absolute_difference_as_percent_of_the_mean_size": 17.2, "mean_absolute_difference_in_changes_between_members_as_percent_of_their_mean_size": 60.0}}}]}